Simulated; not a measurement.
{"formula": "MnPd8Bi2", "space_group": "Immm", "property": "Bader charges", "method": {"name": "r²SCAN, with Bader's analysis of the density", "program": "our DFT code", "known_error": "In our tests on over 100 crystals, our DFT code's and VASP's mean charges of an element differed by 0.01 e in the median, and by about 0.3 e at most, in perchlorates, where our DFT code's match a calculation with all the electrons."}, "notes": ["A Bader charge is not an oxidation state: in a salt it's usually smaller, and in an alloy it also counts how the atoms share the space.", "Our own script averages the atoms' charges, and gives any maximum of the density on a bond between two like atoms of a non-metal or metalloid to those atoms.", "Electrons between the atoms, as in an electride, count as an atom's unless the density has a maximum there.", "The values leave out spin–orbit coupling.", "The remaining notes are on the crystal's structure and ground state.", "r²SCAN can give a metal moments that are too large, or that the real one lacks, and can choose the wrong order."], "values": {"mean_charges_e": {"Mn": 0.96, "Pd": -0.27, "Bi": 0.61}, "mean_basin_volumes_Å3": {"Mn": 11.1, "Pd": 17.2, "Bi": 20.7}}, "structure": {"cell": {"a": 4.005, "b": 7.852, "c": 12.096}, "sites": [["Mn", "2a", 0, 0, 0], ["Pd", "4h", 0, 0.2547, 0.5], ["Pd", "4j", 0.5, 0, 0.1607], ["Pd", "8l", 0, 0.2495, 0.1624], ["Bi", "4i", 0, 0, 0.34]], "relaxed_in": "r²SCAN", "starting_structure": "a calculated one from the Alexandria database"}, "ground_state": {"method": "r²SCAN", "program": "our DFT code", "energy_above_hull_meV_per_atom": 15, "magnetic_order": "antiferromagnetic"}, "run_times": {"this_property": ["Our DFT code, r²SCAN single point with Bader charges (22 atoms, 240 k-points, spin-polarised): 69 s on 16 vCPUs (AMD EPYC)."]}}